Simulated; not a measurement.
{"material": "amorphous Al₀.₆Hf₀.₄O₁.₇ on GaP", "family": "amorphous insulators on silicon, germanium and other cubic channels", "design": {"channel": "GaP", "host": "Al", "guest": "Hf", "share": 0.4, "nitrogen": 0}, "what": "one periodic stack of amorphous Al₀.₆Hf₀.₄O₁.₇ and GaP(001), with two interfaces", "formula": "Al30Ga48Hf20O97P40", "method": "A stack is periodic, with two abrupt interfaces on GaP(001), and has no native oxide, interlayer, hydrogen or fixed charge. Both of the channel's faces end in Ga. The insulator has just enough extra anions to take the electrons of the faces' cut bonds. The insulator was melted and quenched between the faces by the learned potential PET-MAD, with every mass set to 25 u, under restraints that keep the channel whole, its back bonds free of anions, the anions apart and the film unpolarised. Then r²SCAN relaxed it for up to about eight steps at one k-point, with the channel's inner planes held, and lined up the two sides by the potentials at their atoms. The insulator's edges are medians over 6 cells of the glass alone, which PET-MAD quenched and r²SCAN relaxed. They are from PBE0 with 1/ε∞ of exact exchange, in one snapshot of PET-MAD's zero-point and 300 K vibrations. The channel's edges are HSE06's at r²SCAN's lattice, with the valence edge raised as spin–orbit coupling raises r²SCAN's. The code is our DFT code, but for the channel's lattice and spin–orbit shift and the glass's ε∞, which are VASP's.", "check_against_measurements": {"summary": "This method failed its check, against internal photoemission from one group on 12 channels and photoemission from seven groups on silicon. Between channels, a change in the insulator's conduction edge over the channel's valence edge was 0.68 eV off (root mean square), where 0.5 was allowed and predicting no change gives 0.70. A change of insulator was 0.69 eV off for electrons, against 0.64, and 0.87 for holes, against 0.92. Without silica, both were about twice as far off as predicting no change. Against internal photoemission, the conduction edges of insulators other than silica lay 0.5 eV too low on silicon, on average, and 0.5 eV too high on germanium. Barriers for holes were 0.7 eV too high on average, and Al₂O₃'s and HfO₂'s on silicon 0.9 to 2.3 eV too high. Nine of the alloy channels weren't compared, SiGe among them. The channel's gap, which the barrier for electrons subtracts, is unchecked, as are the density, the permittivity and the bonds.", "properties": {}}, "caveats": ["The potential feels no long-range field, and it sets where the ions near the interface end up, and so the interface's dipole. Melting eight pairs again in r²SCAN moved their mean barriers by up to 0.7 eV, and the standard errors leave that out.", "A stack has a gap if r²SCAN gives it over 0.3 eV at its one k-point. The others are averaged in, and the mean is unsound if they are the majority.", "By our own rule, a cell is partly crystallised if its cations' strongest Bragg peak is over half a perfect crystal's. Glassy ones have 0.15 to 0.4 of it, and some lie between.", "The hybrid's gaps of these glasses can miss those of real films by about 2 eV either way. Silica's is 9.9 eV against a measured 8.9 (Afanas'ev and Stesmans, 2000)."], "against_photoemission": "This very pair wasn't compared. In the check's Al₂O₃ on GaP, the insulator's conduction edge over the channel's valence edge is 0.21 eV below one group's measured value, and the barrier for holes is 1.27 eV above what follows from that group's gap of the insulator. This design may miss by another amount.", "this_stack": {"electron_barrier_ev": 1.792, "hole_barrier_ev": 2.78, "r2scan_gap_at_one_k_point_ev": 2.307}, "mean_of_all_stacks": {"electron_barrier_ev": 1.929, "hole_barrier_ev": 2.645, "percent_with_a_gap": 100.0}, "partly_crystallised": false, "strongest_bragg_peak_of_the_cations": 0.206, "mean_atom_of_the_channel_faces": {"bonds_to_insulator_anions": 2.125, "bonds_to_insulator_cations": 0.062, "bonds_along_the_face": 0.0, "share_with_under_four_bonds": 0.0}, "largest_force_left_ev_angstrom": 0.047, "quench_ps": 14.1, "structure_from_learned_potential": {"lattice_angstrom": [[10.9, 0.0, 0.0], [0.0, 10.9, 0.0], [0.0, 0.0, 30.776]], "sites_fractional": [["Ga", 0.9668, 0.9592, 0.4461], ["Ga", 0.2544, 0.2784, 0.4474], ["Ga", 0.9788, 0.4511, 0.448], ["Ga", 0.2907, 0.7691, 0.4371], ["Ga", 0.5153, 0.011, 0.4377], ["Ga", 0.7502, 0.2328, 0.4454], ["Ga", 0.5544, 0.5337, 0.4441], ["Ga", 0.7604, 0.7572, 0.4329], ["P", 0.1206, 0.3705, 0.3983], ["P", 0.3767, 0.1408, 0.4021], ["P", 0.1276, 0.8725, 0.4025], ["P", 0.3934, 0.6194, 0.3987], ["P", 0.6362, 0.3734, 0.401], ["P", 0.8782, 0.1135, 0.401], ["P", 0.629, 0.88, 0.3934], ["P", 0.8857, 0.612, 0.4001], ["Ga", 0.999, 0.2445, 0.3547], ["Ga", 0.2508, 0.0068, 0.3572], ["Ga", 0.005, 0.7465, 0.3556], ["Ga", 0.2509, 0.5002, 0.3554], ["Ga", 0.5026, 0.2554, 0.3554], ["Ga", 0.7544, 0.0036, 0.3522], ["Ga", 0.502, 0.7513, 0.3523], ["Ga", 0.7543, 0.5001, 0.3543], ["P", 0.125, 0.125, 0.3099], ["P", 0.375, 0.375, 0.3099], ["P", 0.125, 0.625, 0.3099], ["P", 0.375, 0.875, 0.3099], ["P", 0.625, 0.125, 0.3099], ["P", 0.875, 0.375, 0.3099], ["P", 0.625, 0.625, 0.3099], ["P", 0.875, 0.875, 0.3099], ["Ga", 0.0, 0.0, 0.2656], ["Ga", 0.25, 0.25, 0.2656], ["Ga", 0.0, 0.5, 0.2656], ["Ga", 0.25, 0.75, 0.2656], ["Ga", 0.5, 0.0, 0.2656], ["Ga", 0.75, 0.25, 0.2656], ["Ga", 0.5, 0.5, 0.2656], ["Ga", 0.75, 0.75, 0.2656], ["P", 0.125, 0.375, 0.2214], ["P", 0.375, 0.125, 0.2214], ["P", 0.125, 0.875, 0.2214], ["P", 0.375, 0.625, 0.2214], ["P", 0.625, 0.375, 0.2214], ["P", 0.875, 0.125, 0.2214], ["P", 0.625, 0.875, 0.2214], ["P", 0.875, 0.625, 0.2214], ["Ga", 0.0, 0.25, 0.1771], ["Ga", 0.25, 0.0, 0.1771], ["Ga", 0.0, 0.75, 0.1771], ["Ga", 0.25, 0.5, 0.1771], ["Ga", 0.5, 0.25, 0.1771], ["Ga", 0.75, 0.0, 0.1771], ["Ga", 0.5, 0.75, 0.1771], ["Ga", 0.75, 0.5, 0.1771], ["P", 0.125, 0.125, 0.1328], ["P", 0.375, 0.375, 0.1328], ["P", 0.125, 0.625, 0.1328], ["P", 0.375, 0.875, 0.1328], ["P", 0.625, 0.125, 0.1328], ["P", 0.875, 0.375, 0.1328], ["P", 0.625, 0.625, 0.1328], ["P", 0.875, 0.875, 0.1328], ["Ga", 0.9986, 0.004, 0.0879], ["Ga", 0.25, 0.2429, 0.0869], ["Ga", 0.9988, 0.5048, 0.0868], ["Ga", 0.2444, 0.7526, 0.0887], ["Ga", 0.4956, 0.0057, 0.0876], ["Ga", 0.7552, 0.2483, 0.0903], ["Ga", 0.4946, 0.5091, 0.0901], ["Ga", 0.7514, 0.7518, 0.0865], ["P", 0.1284, 0.3761, 0.0434], ["P", 0.3667, 0.1146, 0.039], ["P", 0.1154, 0.8711, 0.0443], ["P", 0.378, 0.6434, 0.0433], ["P", 0.6244, 0.3782, 0.0534], ["P", 0.8908, 0.1424, 0.0438], ["P", 0.6353, 0.8992, 0.0432], ["P", 0.8725, 0.6254, 0.0396], ["Ga", 0.995, 0.2842, 0.9915], ["Ga", 0.2415, 0.9614, 0.9927], ["Ga", 0.9756, 0.7742, 0.9961], ["Ga", 0.2768, 0.4838, 0.0062], ["Ga", 0.5, 0.2621, 0.0091], ["Ga", 0.7434, 0.0556, 0.9993], ["Ga", 0.5289, 0.763, 0.0002], ["Ga", 0.7427, 0.4841, 0.0022], ["O", 0.7295, 0.9519, 0.6935], ["O", 0.8821, 0.6374, 0.8441], ["O", 0.6563, 0.092, 0.7797], ["Hf", 0.8848, 0.8705, 0.5433], ["O", 0.488, 0.92, 0.7597], ["Al", 0.8833, 0.3353, 0.5399], ["O", 0.6109, 0.5444, 0.5819], ["Al", 0.9925, 0.8855, 0.6367], ["O", 0.3333, 0.2838, 0.6991], ["O", 0.1478, 0.6332, 0.5563], ["Al", 0.6611, 0.8319, 0.6643], ["O", 0.6294, 0.1181, 0.4724], ["Al", 0.6526, 0.4092, 0.6154], ["O", 0.0056, 0.7513, 0.6697], ["O", 0.863, 0.2445, 0.7234], ["O", 0.4022, 0.6148, 0.6285], ["O", 0.6151, 0.6225, 0.9862], ["Al", 0.372, 0.461, 0.6523], ["O", 0.6185, 0.1737, 0.9775], ["O", 0.4181, 0.4047, 0.9822], ["O", 0.9481, 0.3243, 0.8063], ["O", 0.0805, 0.7265, 0.9512], ["O", 0.3392, 0.0403, 0.9027], ["O", 0.5829, 0.8331, 0.9427], ["Hf", 0.0056, 0.7435, 0.8886], ["Hf", 0.4704, 0.5956, 0.8591], ["Al", 0.9893, 0.2561, 0.7581], ["Al", 0.584, 0.8919, 0.5675], ["Al", 0.0964, 0.7265, 0.7176], ["Al", 0.1959, 0.133, 0.9155], ["O", 0.6362, 0.5732, 0.8772], ["Hf", 0.0559, 0.0025, 0.8247], ["Hf", 0.8167, 0.1416, 0.6008], ["Hf", 0.5621, 0.7476, 0.7598], ["O", 0.9612, 0.4711, 0.6839], ["Hf", 0.8618, 0.7507, 0.7921], ["O", 0.3168, 0.4136, 0.4784], ["Al", 0.0981, 0.3086, 0.6078], ["Al", 0.2458, 0.6837, 0.936], ["O", 0.1728, 0.1663, 0.5911], ["O", 0.8466, 0.8563, 0.4699], ["O", 0.0085, 0.9268, 0.8907], ["O", 0.4081, 0.7738, 0.8527], ["O", 0.5425, 0.7537, 0.6937], ["O", 0.7374, 0.2058, 0.6565], ["O", 0.5881, 0.2526, 0.8853], ["Hf", 0.4381, 0.1731, 0.8671], ["O", 0.7088, 0.805, 0.5477], ["O", 0.2877, 0.3852, 0.7845], ["O", 0.1853, 0.5862, 0.712], ["Al", 0.0026, 0.5581, 0.5419], ["Hf", 0.9699, 0.2833, 0.8655], ["O", 0.9975, 0.9805, 0.5051], ["Al", 0.3257, 0.8955, 0.7365], ["Hf", 0.2565, 0.2227, 0.7525], ["Al", 0.1186, 0.449, 0.6909], ["O", 0.5457, 0.0089, 0.8645], ["O", 0.6755, 0.0565, 0.566], ["O", 0.7489, 0.3143, 0.5782], ["O", 0.0969, 0.9905, 0.6578], ["Al", 0.2369, 0.5554, 0.5114], ["O", 0.113, 0.4126, 0.8676], ["Al", 0.5141, 0.5224, 0.9567], ["Al", 0.4875, 0.0819, 0.7618], ["O", 0.0858, 0.1328, 0.7757], ["Al", 0.4582, 0.6089, 0.5751], ["O", 0.2143, 0.5203, 0.9502], ["O", 0.2072, 0.5939, 0.8038], ["O", 0.1791, 0.1831, 0.4877], ["O", 0.2017, 0.4119, 0.6415], ["O", 0.749, 0.4566, 0.6595], ["Al", 0.8767, 0.0027, 0.9105], ["Hf", 0.8451, 0.6229, 0.6903], ["O", 0.9365, 0.1771, 0.5504], ["O", 0.2859, 0.7078, 0.4936], ["O", 0.8527, 0.1151, 0.8636], ["O", 0.0253, 0.4036, 0.5664], ["O", 0.351, 0.4614, 0.8664], ["O", 0.3251, 0.0593, 0.7379], ["Hf", 0.2623, 0.9947, 0.6337], ["O", 0.4014, 0.1033, 0.6368], ["Al", 0.4538, 0.2213, 0.6684], ["Al", 0.5665, 0.1194, 0.5279], ["O", 0.5512, 0.8583, 0.6223], ["O", 0.8313, 0.3915, 0.8889], ["Hf", 0.231, 0.7749, 0.8158], ["O", 0.6426, 0.427, 0.9506], ["Al", 0.4226, 0.7719, 0.6486], ["O", 0.7371, 0.6748, 0.7429], ["O", 0.1461, 0.062, 0.962], ["O", 0.9613, 0.2587, 0.6351], ["Hf", 0.1232, 0.0878, 0.5346], ["Hf", 0.7185, 0.9919, 0.8305], ["Al", 0.3813, 0.8562, 0.515], ["O", 0.9626, 0.6769, 0.7448], ["O", 0.0994, 0.1421, 0.868], ["O", 0.0782, 0.5222, 0.4903], ["O", 0.8657, 0.9594, 0.6077], ["O", 0.4185, 0.6279, 0.9268], ["O", 0.3624, 0.7397, 0.7608], ["O", 0.1078, 0.3248, 0.7278], ["O", 0.0464, 0.857, 0.582], ["O", 0.3198, 0.8351, 0.9552], ["O", 0.563, 0.4842, 0.5011], ["Al", 0.8608, 0.336, 0.6718], ["Hf", 0.7221, 0.1169, 0.7153], ["O", 0.4775, 0.7496, 0.5473], ["O", 0.3304, 0.8725, 0.6803], ["Hf", 0.7183, 0.2731, 0.9295], ["O", 0.7685, 0.8947, 0.8882], ["O", 0.404, 0.8885, 0.4587], ["O", 0.1689, 0.8389, 0.7498], ["O", 0.1891, 0.7073, 0.8814], ["Al", 0.4381, 0.3916, 0.5177], ["O", 0.8802, 0.9424, 0.7979], ["O", 0.4244, 0.5067, 0.7029], ["O", 0.4997, 0.3572, 0.6357], ["O", 0.8426, 0.4936, 0.5304], ["O", 0.2974, 0.8265, 0.6051], ["O", 0.8471, 0.3587, 0.9781], ["O", 0.0417, 0.7968, 0.8233], ["O", 0.2996, 0.2597, 0.9061], ["O", 0.0771, 0.2883, 0.9372], ["O", 0.6658, 0.6555, 0.467], ["O", 0.8375, 0.6646, 0.9225], ["Al", 0.2019, 0.3882, 0.9161], ["O", 0.5446, 0.1615, 0.7123], ["O", 0.4852, 0.977, 0.5321], ["O", 0.228, 0.9547, 0.8255], ["O", 0.6813, 0.8182, 0.8067], ["O", 0.2352, 0.9247, 0.5336], ["O", 0.9067, 0.6943, 0.5395], ["Al", 0.7423, 0.7949, 0.9334], ["Al", 0.7924, 0.5517, 0.8829], ["Hf", 0.7104, 0.6173, 0.5306], ["O", 0.7714, 0.7281, 0.6477], ["Hf", 0.4426, 0.8888, 0.9021], ["O", 0.3585, 0.5035, 0.55], ["O", 0.8205, 0.1125, 0.9465], ["O", 0.8529, 0.8744, 0.9673], ["O", 0.8753, 0.3241, 0.4765], ["Al", 0.2255, 0.4565, 0.8308], ["O", 0.4997, 0.5872, 0.7931], ["Al", 0.1839, 0.7887, 0.566], ["O", 0.4122, 0.1767, 0.8027], ["O", 0.4796, 0.2485, 0.5329], ["Hf", 0.3402, 0.5506, 0.7539]]}, "structure_after_r2scan": {"lattice_angstrom": [[10.9, 0.0, 0.0], [0.0, 10.9, 0.0], [0.0, 0.0, 30.776]], "sites_fractional": [["Ga", 0.9611, 0.9573, 0.4462], ["Ga", 0.2474, 0.2765, 0.4469], ["Ga", 0.9701, 0.4489, 0.4479], ["Ga", 0.2837, 0.7665, 0.4362], ["Ga", 0.5087, 0.0084, 0.4384], ["Ga", 0.7437, 0.23, 0.4451], ["Ga", 0.5478, 0.5322, 0.4437], ["Ga", 0.755, 0.7546, 0.4328], ["P", 0.1148, 0.3698, 0.3981], ["P", 0.373, 0.1404, 0.4023], ["P", 0.1226, 0.8722, 0.4022], ["P", 0.3893, 0.6181, 0.3982], ["P", 0.6322, 0.3726, 0.401], ["P", 0.874, 0.1119, 0.401], ["P", 0.6245, 0.8791, 0.3937], ["P", 0.8821, 0.611, 0.4002], ["Ga", 0.9961, 0.2424, 0.3545], ["Ga", 0.2491, 0.0054, 0.3571], ["Ga", 0.0025, 0.7451, 0.3554], ["Ga", 0.248, 0.4979, 0.3553], ["Ga", 0.5006, 0.2537, 0.3553], ["Ga", 0.7516, 0.0013, 0.3522], ["Ga", 0.4997, 0.7494, 0.3522], ["Ga", 0.752, 0.4983, 0.3542], ["P", 0.125, 0.125, 0.3099], ["P", 0.375, 0.375, 0.3099], ["P", 0.125, 0.625, 0.3099], ["P", 0.375, 0.875, 0.3099], ["P", 0.625, 0.125, 0.3099], ["P", 0.875, 0.375, 0.3099], ["P", 0.625, 0.625, 0.3099], ["P", 0.875, 0.875, 0.3099], ["Ga", 0.0, 0.0, 0.2656], ["Ga", 0.25, 0.25, 0.2656], ["Ga", 0.0, 0.5, 0.2656], ["Ga", 0.25, 0.75, 0.2656], ["Ga", 0.5, 0.0, 0.2656], ["Ga", 0.75, 0.25, 0.2656], ["Ga", 0.5, 0.5, 0.2656], ["Ga", 0.75, 0.75, 0.2656], ["P", 0.125, 0.375, 0.2214], ["P", 0.375, 0.125, 0.2214], ["P", 0.125, 0.875, 0.2214], ["P", 0.375, 0.625, 0.2214], ["P", 0.625, 0.375, 0.2214], ["P", 0.875, 0.125, 0.2214], ["P", 0.625, 0.875, 0.2214], ["P", 0.875, 0.625, 0.2214], ["Ga", 0.0, 0.25, 0.1771], ["Ga", 0.25, 0.0, 0.1771], ["Ga", 0.0, 0.75, 0.1771], ["Ga", 0.25, 0.5, 0.1771], ["Ga", 0.5, 0.25, 0.1771], ["Ga", 0.75, 0.0, 0.1771], ["Ga", 0.5, 0.75, 0.1771], ["Ga", 0.75, 0.5, 0.1771], ["P", 0.125, 0.125, 0.1328], ["P", 0.375, 0.375, 0.1328], ["P", 0.125, 0.625, 0.1328], ["P", 0.375, 0.875, 0.1328], ["P", 0.625, 0.125, 0.1328], ["P", 0.875, 0.375, 0.1328], ["P", 0.625, 0.625, 0.1328], ["P", 0.875, 0.875, 0.1328], ["Ga", 0.9981, 0.0045, 0.0878], ["Ga", 0.249, 0.2428, 0.0864], ["Ga", 0.9991, 0.5034, 0.0869], ["Ga", 0.2434, 0.7528, 0.0885], ["Ga", 0.494, 0.0058, 0.0875], ["Ga", 0.7552, 0.2474, 0.0895], ["Ga", 0.4942, 0.5084, 0.0898], ["Ga", 0.7493, 0.7523, 0.087], ["P", 0.1252, 0.3739, 0.0429], ["P", 0.3618, 0.1108, 0.0382], ["P", 0.1092, 0.8673, 0.0441], ["P", 0.3743, 0.6406, 0.0428], ["P", 0.6217, 0.3756, 0.0526], ["P", 0.8896, 0.1397, 0.0427], ["P", 0.6332, 0.8971, 0.0443], ["P", 0.8671, 0.621, 0.0407], ["Ga", 0.9925, 0.2805, 0.9899], ["Ga", 0.2292, 0.959, 0.9912], ["Ga", 0.9627, 0.7709, 0.9971], ["Ga", 0.2728, 0.4807, 0.0048], ["Ga", 0.4974, 0.2569, 0.0086], ["Ga", 0.7502, 0.0402, 0.9977], ["Ga", 0.5264, 0.7586, 0.0022], ["Ga", 0.7395, 0.4807, 0.0011], ["O", 0.714, 0.9475, 0.6933], ["O", 0.8623, 0.6319, 0.8438], ["O", 0.6393, 0.0855, 0.7787], ["Hf", 0.8733, 0.8675, 0.5426], ["O", 0.4709, 0.9151, 0.7596], ["Al", 0.8706, 0.3334, 0.5395], ["O", 0.5983, 0.5424, 0.5815], ["Al", 0.9778, 0.8829, 0.6364], ["O", 0.3204, 0.2815, 0.7001], ["O", 0.1363, 0.6319, 0.5557], ["Al", 0.6453, 0.8283, 0.6637], ["O", 0.6222, 0.117, 0.4723], ["Al", 0.6371, 0.4064, 0.6144], ["O", 0.9873, 0.7485, 0.6694], ["O", 0.8468, 0.2415, 0.723], ["O", 0.3889, 0.6138, 0.6277], ["O", 0.612, 0.6203, 0.9854], ["Al", 0.3571, 0.4611, 0.6513], ["O", 0.6186, 0.1662, 0.9786], ["O", 0.4138, 0.402, 0.9815], ["O", 0.9343, 0.3263, 0.8046], ["O", 0.0609, 0.7239, 0.9505], ["O", 0.3256, 0.0359, 0.9039], ["O", 0.5673, 0.8329, 0.9442], ["Hf", 0.9864, 0.7393, 0.8878], ["Hf", 0.4508, 0.591, 0.8598], ["Al", 0.9742, 0.2541, 0.7571], ["Al", 0.5712, 0.8902, 0.5666], ["Al", 0.0788, 0.7218, 0.717], ["Al", 0.1777, 0.1394, 0.9158], ["O", 0.6164, 0.5632, 0.8779], ["Hf", 0.0379, 0.9979, 0.8234], ["Hf", 0.8039, 0.139, 0.6003], ["Hf", 0.544, 0.7424, 0.7594], ["O", 0.9458, 0.4667, 0.6827], ["Hf", 0.8447, 0.7429, 0.7911], ["O", 0.3064, 0.4134, 0.4778], ["Al", 0.0836, 0.3056, 0.6074], ["Al", 0.2257, 0.682, 0.9358], ["O", 0.1584, 0.1642, 0.591], ["O", 0.84, 0.8543, 0.4697], ["O", 0.9923, 0.9222, 0.8898], ["O", 0.3897, 0.7681, 0.8531], ["O", 0.5256, 0.7518, 0.6932], ["O", 0.7233, 0.201, 0.6559], ["O", 0.5741, 0.2412, 0.8871], ["Hf", 0.4256, 0.1622, 0.8665], ["O", 0.6966, 0.8043, 0.5465], ["O", 0.2719, 0.3826, 0.7853], ["O", 0.1688, 0.583, 0.7106], ["Al", 0.991, 0.5557, 0.5417], ["Hf", 0.9548, 0.2834, 0.8634], ["O", 0.988, 0.979, 0.5052], ["Al", 0.3078, 0.8908, 0.7364], ["Hf", 0.2418, 0.2192, 0.7526], ["Al", 0.103, 0.4455, 0.69], ["O", 0.5287, 0.9978, 0.863], ["O", 0.662, 0.0542, 0.5659], ["O", 0.7349, 0.3119, 0.5776], ["O", 0.0816, 0.9878, 0.6576], ["Al", 0.2257, 0.5542, 0.5108], ["O", 0.0929, 0.4118, 0.8669], ["Al", 0.5096, 0.5213, 0.9561], ["Al", 0.4711, 0.0771, 0.7608], ["O", 0.0676, 0.1298, 0.7753], ["Al", 0.4465, 0.6084, 0.5745], ["O", 0.2036, 0.5195, 0.9501], ["O", 0.1828, 0.5918, 0.8007], ["O", 0.1717, 0.1804, 0.4871], ["O", 0.1881, 0.408, 0.6411], ["O", 0.7329, 0.4509, 0.6589], ["Al", 0.8638, 0.0077, 0.9049], ["Hf", 0.8283, 0.6181, 0.6895], ["O", 0.924, 0.1758, 0.55], ["O", 0.2758, 0.7058, 0.4927], ["O", 0.8367, 0.1099, 0.8588], ["O", 0.0121, 0.4018, 0.5665], ["O", 0.3173, 0.4687, 0.8684], ["O", 0.3076, 0.0548, 0.7378], ["Hf", 0.2471, 0.9922, 0.6338], ["O", 0.3851, 0.1021, 0.6368], ["Al", 0.4386, 0.2199, 0.6683], ["Al", 0.5557, 0.1186, 0.5275], ["O", 0.5369, 0.8568, 0.6215], ["O", 0.8173, 0.3884, 0.8882], ["Hf", 0.2131, 0.77, 0.8159], ["O", 0.6358, 0.422, 0.9507], ["Al", 0.4072, 0.771, 0.6479], ["O", 0.7195, 0.6707, 0.7419], ["O", 0.1333, 0.062, 0.9621], ["O", 0.947, 0.2556, 0.6347], ["Hf", 0.1122, 0.0875, 0.5339], ["Hf", 0.6994, 0.9833, 0.829], ["Al", 0.3692, 0.8547, 0.5143], ["O", 0.9461, 0.669, 0.7441], ["O", 0.0795, 0.1377, 0.868], ["O", 0.068, 0.5197, 0.4904], ["O", 0.8521, 0.9571, 0.6073], ["O", 0.4097, 0.6249, 0.9269], ["O", 0.3443, 0.7357, 0.7608], ["O", 0.0938, 0.3216, 0.7271], ["O", 0.0333, 0.8533, 0.582], ["O", 0.2996, 0.8293, 0.9539], ["O", 0.5525, 0.4846, 0.501], ["Al", 0.8449, 0.3312, 0.6712], ["Hf", 0.7063, 0.1125, 0.7148], ["O", 0.4652, 0.7492, 0.5468], ["O", 0.3154, 0.8703, 0.6801], ["Hf", 0.708, 0.267, 0.9302], ["O", 0.7528, 0.8955, 0.8893], ["O", 0.3955, 0.8859, 0.458], ["O", 0.1505, 0.8348, 0.7492], ["O", 0.1698, 0.7021, 0.8809], ["Al", 0.4271, 0.3918, 0.517], ["O", 0.8622, 0.934, 0.7965], ["O", 0.408, 0.5057, 0.7023], ["O", 0.484, 0.3556, 0.6352], ["O", 0.8306, 0.491, 0.5295], ["O", 0.2838, 0.8244, 0.6051], ["O", 0.8438, 0.3559, 0.9771], ["O", 0.0233, 0.7912, 0.8228], ["O", 0.2893, 0.2566, 0.9018], ["O", 0.079, 0.2856, 0.9364], ["O", 0.6596, 0.6524, 0.4663], ["O", 0.8191, 0.6644, 0.9221], ["Al", 0.2005, 0.393, 0.9121], ["O", 0.5294, 0.1567, 0.7115], ["O", 0.4738, 0.9762, 0.5307], ["O", 0.2099, 0.95, 0.8247], ["O", 0.6635, 0.8093, 0.8068], ["O", 0.2233, 0.9225, 0.5333], ["O", 0.8939, 0.6911, 0.5398], ["Al", 0.7272, 0.7961, 0.9347], ["Al", 0.7735, 0.5477, 0.8833], ["Hf", 0.6992, 0.6152, 0.5302], ["O", 0.7525, 0.7216, 0.647], ["Hf", 0.425, 0.8825, 0.903], ["O", 0.3472, 0.5027, 0.5495], ["O", 0.8215, 0.1119, 0.9445], ["O", 0.8318, 0.8715, 0.9718], ["O", 0.8675, 0.3214, 0.4763], ["Al", 0.2001, 0.4574, 0.8289], ["O", 0.4792, 0.5827, 0.7935], ["Al", 0.1713, 0.7873, 0.5657], ["O", 0.3982, 0.1723, 0.8018], ["O", 0.469, 0.2481, 0.5317], ["Hf", 0.323, 0.5464, 0.7534]]}, "definitions": "The barrier for holes is the channel's valence edge less the insulator's, and that for electrons is the insulator's conduction edge less the channel's. By our own rule, the glass's valence edge passes over one filled level for every 20 anions, which in oxides usually puts it 0.2 to 0.7 eV under the highest, and with nitrogen can put it further. Its conduction edge passes over up to as many empty levels that are spread over fewer than ten atoms.", "run_times": ["r²SCAN and HSE06 on the channel's crystal in our DFT code (8 atoms): 15 s on 16 vCPUs (AMD EPYC).", "melt, quench and vibrations of the glass with PET-MAD, 6 runs (108 atoms): 1,012 to 2,528 s each on 4 vCPUs (AMD EPYC, Intel Xeon).", "r²SCAN relaxation of the glass in our DFT code, 6 runs (108 atoms): 90 to 277 s each on 16 vCPUs (AMD EPYC, Intel Xeon).", "levels of the glass in our DFT code, once with HSE06 and twice with dielectric-dependent PBE0, 6 runs (108 atoms): 257 to 540 s each on 16 vCPUs (AMD EPYC, Intel Xeon).", "melt and quench of the insulator on the channel with PET-MAD, 10 runs (235 atoms): 700 to 1,082 s each on 16 vCPUs (AMD EPYC, Intel Xeon).", "r²SCAN relaxation of the stack in our DFT code, 10 runs (235 atoms): 134 to 686 s each on 16 vCPUs (AMD EPYC, Intel Xeon)."]}